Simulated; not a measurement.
{"formula": "Ca2Au3In5", "space_group": "Cmc2_1", "property": "orbital make-up of the electronic states", "method": {"name": "r²SCAN, with Löwdin's projections of the states", "program": "our DFT code", "known_error": "In our tests on 61 crystals, our DFT code and VASP agreed within 0.05 eV on a centre and 1 point on a share nine times in ten, but another choice of orbitals often changes a share by 10 to 60% of itself, and typically moves a centre by 0.1 eV, or by 0.3 for an early metal's d and 0.7 for a metal's p."}, "notes": ["Our DFT code projects the states on free atoms' orbitals, made orthogonal by Löwdin's method, and our own script averages over energy, so counts and shares are approximate.", "A shell's centre is the mean energy of the middle 80% of its filled states, over all its element's atoms, and its marks are the means around their 10% and 90% points. Its count includes its share of the bonds, so a formally empty shell has one too.", "Energies are from the Fermi level, and states are counted down to −12 eV, or −17 for In 5s and In 5p. A shell may have gaps between its marks, so its centre is a mean and needn't be a level. Weight in a distant band can pull a mark far out, and the centre too.", "Densities of states are of both spins, and are converged to about 5%, except beside narrow peaks and in dips. Those at the Fermi level are averaged over about 0.1 eV, so beside a steep edge they take in its tail.", "The rest of the states lies in shells that aren't named, such as most elements' outer s, or in no orbital, as between the atoms. Most metals' empty p shells aren't projected on, so their neighbours' counts and shares take in part of that weight.", "The empty d shell of Ca is projected on for the shares, and not for the counts.", "The d shell of Ca is wide enough to take in part of the neighbours' states, so its weight at the Fermi level can be too high.", "These states are calculated without spin–orbit coupling, which would split Au 5d and In 5p."], "values": {"filled_shells": {"Au 5d": {"electrons_per_atom": 9.6, "centre_eV": -5.05, "lower_mark_eV": -5.9, "upper_mark_eV": -4.1}, "In 5s": {"electrons_per_atom": 1.3, "centre_eV": -5.52, "lower_mark_eV": -8.5, "upper_mark_eV": -1.5}, "In 5p": {"electrons_per_atom": 2.4, "centre_eV": -3.01, "lower_mark_eV": -7.0, "upper_mark_eV": -0.4}}, "states_at_the_fermi_level_per_eV_per_atom": 0.4, "mean_states_per_eV_per_atom_in_ranges_from_the_fermi_level": {"−1.5 to 0 eV": 0.42, "−0.3 to 0 eV": 0.39, "0 to 0.3 eV": 0.34, "0 to 1.5 eV": 0.29}, "shares_at_the_fermi_level_percent": {"In 5p": 55, "Ca 3d": 20, "In 5s": 9, "Au 5d": 6, "the rest": 10}, "states_at_the_fermi_level_per_eV_per_atom_of_its_element": {"Ca 3d": 0.39, "Au 5d": 0.073, "In 5s": 0.073, "In 5p": 0.44}}, "structure": {"cell": {"a": 4.584, "b": 27.099, "c": 7.482}, "sites": [["Ca", "4a", 0, 0.0202, 0], ["Ca", "4a", 0, 0.3235, 0.0708], ["Au", "4a", 0, 0.11, 0.7533], ["Au", "4a", 0, 0.2735, 0.574], ["Au", "4a", 0, 0.4553, 0.7853], ["In", "4a", 0, 0.0997, 0.3652], ["In", "4a", 0, 0.2063, 0.2779], ["In", "4a", 0, 0.2074, 0.867], ["In", "4a", 0, 0.3781, 0.5186], ["In", "4a", 0, 0.4464, 0.1705]], "relaxed_in": "r²SCAN", "starting_structure": "a calculated one from the Alexandria database"}, "ground_state": {"method": "r²SCAN", "program": "our DFT code", "energy_above_hull_meV_per_atom": 0, "magnetic_order": "none"}, "notes_on_the_results": {"notes": ["Within 1.5 eV of the Fermi level the density of states, per eV and atom and averaged over about 0.1 eV, is highest (0.47) at −0.85 eV. Within 1.5 eV of the Fermi level it is lowest (0.21) at +1.05 eV."]}, "run_times": {"this_property": ["Our DFT code, r²SCAN single point with density of states, 2 runs (20 atoms, 320 k-points, 2,025-point k-mesh for the density of states): 6.4 to 6.7 min each on 16 vCPUs (AMD EPYC).", "Of these, the runs added for the analysis of the shells (methods run: r²SCAN) used 1.7 vCPU-hours.", "Of these, the runs added for the analysis of the Fermi level (methods run: r²SCAN) used 1.8 vCPU-hours.", "A calculation may also rest on runs that weren't added for it."]}}